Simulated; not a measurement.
{"formula": "Y3Rh7Si4", "space_group": "C2/m", "property": "optical response and colour of a metal", "method": {"name": "r²SCAN", "program": "dft", "known_error": "In our tests on 21 metals, its reflectance near 633 nm missed the measured one by 4 percentage points in the median, but by 19 to 28 in copper, TiN and AuAl₂, and in an earlier test by 38 in VN."}, "notes": ["The spectrum is that of independent particles, without local fields or spin–orbit coupling. The free electrons' damping isn't calculated, but taken as 0.1 eV. The transitions between bands are smeared by 0.1 eV, and their lifetimes, which would smooth peaks and dips, are left out.", "A reflectance is a flat surface's at normal incidence, and the colour is that of its mirror reflection in daylight. They and ε are means over polarisations. The film is free-standing and has that mean ε, and the sunlight is AM1.5G. The sphere is far smaller than the wavelength, and a value for a range is a mean over photon energy.", "The lowest plasmon is taken as the first energy at which ε₁ rises through zero with an ε₂ under 2, or under 5 if that zero is sharp. The strongest peak of energy loss can lie far higher. Over 8 eV ε₁ often grazes zero, so the plasmon can be many eV wide, and another zero could have counted. Its energy hasn't been tested against measurement."], "structure": {"cell": {"a": 15.109, "b": 3.986, "c": 9.153, "beta": 125.01}, "sites": [["Y", "2a", 0, 0, 0], ["Y", "4i", 0.3312, 0, 0.336], ["Rh", "2c", 0, 0, 0.5], ["Rh", "4i", 0.1645, 0, 0.4214], ["Rh", "4i", 0.304, 0, 0.9531], ["Rh", "4i", 0.4955, 0, 0.7296], ["Si", "4i", 0.1132, 0, 0.8366], ["Si", "4i", 0.3338, 0, 0.7186]], "relaxed_in": "r²SCAN", "starting_structure": "a calculated one from the Alexandria database"}, "values": {"unscreened_plasma_energy_of_free_electrons_eV": 2.47, "least_unscreened_plasma_energy_over_polarisations_eV": 1.9, "polarisation_of_plasmon_and_onset": "in the direction in which the crystal conducts best", "lowest_plasmon_eV": 17.78, "interband_onset_eV": null, "reflectance_percent": {"450 nm": 54, "550 nm": 54, "633 nm": 56, "650 nm": 57}, "permittivity_at_633_nm": {"ε1": -0.2, "ε2": 23}, "interband_ε2": {"0.5 eV": 83, "0.75 eV": 53, "1 eV": 35, "1.25 eV": 30, "1.5 eV": 28, "2 eV": 22, "3 eV": 13, "5 eV": 6.7}, "plasmonic_quality_−ε1/ε2_at_633_nm": 0.01, "colour_CIELAB": {"L*": 79, "a*": 0, "b*": 1, "C*": 1}, "sunlight_absorbed_by_an_opaque_piece_percent": 42, "daylight_through_a_10_nm_film_percent": 21, "width_of_hyperbolic_range_eV": 0.0, "absorption_of_a_small_sphere_in_water_um2_per_um3": {"400 to 700 nm": 15, "700 to 1350 nm": 4.6}, "mean_interband_ε2_from_800_to_2500_nm": 42}, "ground_state": {"method": "r²SCAN", "program": "dft", "energy_above_hull_meV_per_atom": 39, "magnetic_order": "none"}, "notes_on_the_results": {"notes": ["The free electrons' plasma energy is 2.47 eV (3.1 along b, 2.3 at 18° from a and 1.9 at 18° from c). The plasmon is given for light polarised in the direction in which the crystal conducts best. That polarisation's ε₁ first rises through zero at 0.59 eV, but with an ε₂ of 45 that is too damped to count as a plasmon. The lowest zero that is sharp, or has little loss, is the plasmon at 17.78 eV.", "For light polarised in the direction in which the crystal conducts best, the ε₂ of the transitions between bands is already over 1 at 0.3 eV, the lowest energy that is looked at, so no onset is given. A clear window, in which it stays under 1 just above the plasmon, is looked for only where the plasmon lies under 5 eV.", "At 633 nm, by axis, ε is −3.4 + 21i at 5° from a, −0.95 + 22i nearly perpendicular to the ab plane and 3.7 + 25i along b. Depending on the polarisation, the reflectance runs from 55 to 58%, a contrast of 3 points.", "The absorption of a small sphere of it in water has no strong, clear peak between 0.5 and 5 eV, but rises to 63 μm² per μm³ by 5 eV. The sphere's plasmon needs ε₁ near −3.5 and a small ε₂.", "From 0.3 eV, the lowest energy that is looked at, to 2.37 eV, ε₁ is negative for one polarisation and positive for another, and that is the widest of several such stretches. But to count as hyperbolic it has to be larger in size than ε₂ in both, and no such range is 0.05 eV wide. Within that stretch it comes nearest at 0.30 eV, where ε is −37 + 95i along b and 61 + 127i at 3° from c."]}, "run_times": {"this_property": ["r²SCAN single point with independent-particle optics (14 atoms, 288 k-points, 204 bands, k·p interpolation between the k-points): 81 s on 16 vCPUs (AMD EPYC)."]}}